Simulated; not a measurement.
{"formula": "BaZn2As2", "space_group": "I4/mmm", "property": "Seebeck coefficient against doping and temperature", "of": {"carriers": "holes"}, "method": {"name": "Boltzmann equation at a constant relaxation time, on r²SCAN's bands with spin–orbit coupling", "program": "The DFT code and BoltzTraP2 26.3.1", "known_error": "In our tests on six undoped semimetals at 300 K, it had the wrong sign in four, and missed the measured coefficients by 9 to 177 μV/K. In later tests with the DFT code on ScAs and WSi₂, whose bands overlap by over 1 eV, it had the right signs, and missed their small coefficients by up to 7 μV/K. In our tests on 18 doped crystals with gaps under 1 eV in r²SCAN, it missed 76 measured coefficients by 24 μV/K in the median, and nine in ten by under 100."}, "notes": ["BoltzTraP2 interpolated the bands from 182 k-points that symmetry leaves distinct, and misses further points near the edges by about 1 meV.", "Each mass is that of one parabolic band with as many holes and the same conductivity or Seebeck coefficient. Those are of the holes alone, and count the undoped crystal's own among them.", "The values without an axis are for grains of all orientations side by side.", "While one sign of carrier conducts, the coefficient depends on how the relaxation time changes with energy, and not on its length. The second set of values has scattering in proportion to the density of states, which in doped crystals missed measurements by more, nearly always falling short, and sometimes had the wrong sign. Among undoped semimetals it had the measured sign in CoSi, NbP, NbAs, TaAs and ScAs, but on r²SCAN's bands not in Fe₂VAl.", "Doping only moves the Fermi level in the static crystal's bands, which is crude at 10²¹ per cm³. Phonon drag and polarons are left out, and whether the crystal can be so doped or so heated isn't calculated.", "The remaining notes are on the crystal's structure and ground state.", "A real form can lie above another if it is made at high pressure or temperature. DFT can also misrank two forms, as r²SCAN puts rutile above anatase, and hcp Co above bcc."], "caution": "Some of these results are doubtful; see the notes after them.", "structure": {"cell": {"a": 4.113, "c": 13.636}, "sites": [["Ba", "2a", 0, 0, 0], ["Zn", "4d", 0, 0.5, 0.25], ["As", "4e", 0, 0, 0.3617]], "relaxed_in": "r²SCAN", "starting_structure": "a calculated one from the Materials Project"}, "values": {"net_doping_per_cm3": [1e+18, 1e+19, 1e+20, 1e+21], "seebeck_coefficient_microvolt_per_K": {"300 K": [-3, 83, 61, 44], "600 K": [-26, 15, 115, 92], "900 K": [-34, -13, 124, 132]}, "seebeck_coefficient_with_scattering_by_density_of_states_microvolt_per_K": {"300 K": [-28, 21, 10, -20], "600 K": [-59, -43, 16, -7], "900 K": [-75, -70, -21, 7]}, "seebeck_coefficient_by_axis_microvolt_per_K": {"a": {"300 K": [-117, -18, 80, 59], "600 K": [-118, -88, 133, 116], "900 K": [-102, -86, 106, 159]}, "c": {"300 K": [172, 151, 50, 20], "600 K": [163, 166, 103, 48], "900 K": [147, 154, 143, 78]}}, "conductivity_over_relaxation_time_1e18_per_ohm_m_s": {"300 K": [1.0, 1.3, 5.9, 31], "600 K": [2.5, 2.5, 5.5, 31], "900 K": [4.5, 4.4, 5.8, 31]}, "conductivity_over_relaxation_time_by_axis_1e18_per_ohm_m_s": {"a": {"300 K": [0.95, 0.76, 3.0, 29], "600 K": [2.6, 2.2, 3.3, 30], "900 K": [5.0, 4.6, 4.5, 31]}, "c": {"300 K": [1.2, 2.3, 12, 35], "600 K": [2.5, 3.1, 10, 34], "900 K": [3.7, 4.0, 8.5, 32]}}, "undoped_seebeck_coefficient_microvolt_per_K": {"300 K": -16, "600 K": -31, "900 K": -36}, "undoped_seebeck_coefficient_with_scattering_by_density_of_states_microvolt_per_K": {"300 K": -34, "600 K": -61, "900 K": -75}, "undoped_seebeck_coefficient_by_axis_microvolt_per_K": {"a": {"300 K": -124, "600 K": -121, "900 K": -103}, "c": {"300 K": 172, "600 K": 162, "900 K": 146}}, "undoped_conductivity_over_relaxation_time_1e18_per_ohm_m_s": {"300 K": 1.0, "600 K": 2.5, "900 K": 4.5}, "undoped_conductivity_over_relaxation_time_by_axis_1e18_per_ohm_m_s": {"a": {"300 K": 0.99, "600 K": 2.6, "900 K": 5.0}, "c": {"300 K": 1.1, "600 K": 2.4, "900 K": 3.7}}, "undoped_carriers_of_each_sign_per_cm3": {"300 K": 5.2e+18, "600 K": 1.5e+19, "900 K": 3.1e+19}, "fermi_level_below_the_valence_band_top_eV": {"300 K": [0.01, 0.04, 0.17, 0.44], "600 K": [0.0, 0.02, 0.14, 0.41], "900 K": [-0.02, 0.0, 0.1, 0.38]}, "conductivity_mass_in_electron_masses": {"300 K": [0.31, 0.33, 0.48, 0.91], "600 K": [0.42, 0.43, 0.53, 0.91], "900 K": [0.54, 0.55, 0.61, 0.91]}, "seebeck_mass_in_electron_masses": {"300 K": [0.36, 0.36, 0.45, 1.5], "600 K": [0.43, 0.44, 0.53, 1.6], "900 K": [0.6, 0.61, 0.71, 1.7]}, "highest_power_factor_over_relaxation_time_1e10_W_per_m_K2_s": {"300 K": 6.1, "600 K": 26, "900 K": 54}, "doping_at_that_power_factor_per_cm3": {"300 K": 1e+21, "600 K": 1e+21, "900 K": 1e+21}, "seebeck_coefficient_at_that_power_factor_microvolt_per_K": {"300 K": 44, "600 K": 92, "900 K": 132}, "with_a_coefficient_of_at_least_100_microvolt_per_K": {"highest_power_factor_over_relaxation_time_1e10_W_per_m_K2_s": {"300 K": 2.2, "600 K": 10}, "doping_at_that_power_factor_per_cm3": {"300 K": 3e+19, "600 K": 2e+20}, "seebeck_coefficient_at_that_power_factor_microvolt_per_K": {"300 K": 100, "600 K": 100}}, "overlap_of_these_bands_eV": 0.02}, "ground_state": {"method": "r²SCAN", "program": "dft", "energy_above_hull_meV_per_atom": 28, "magnetic_order": "none"}, "notes_on_the_results": {"notes": ["The undoped crystal's own electrons and holes change the coefficient by 10 μV/K or more up to 10¹⁹ per cm³ at 300 K, up to 10²⁰ at 600 K and up to 10²⁰ at 900 K, and the second set's often at heavier doping and lower temperature too. Those values, of which some even have their sign reversed, hang on the overlap, and on giving electrons and holes the same relaxation time. r²SCAN can close a real gap. HSE06 gives these bands a gap of 0.27 eV.", "The bands have an overlap of 0.02 eV, against a gap or overlap of under 0.05 eV without spin–orbit coupling. A narrow gap or an overlap can change much with the method, and these results with it.", "Within 0.3 eV of their top, the valence bands have maxima at Γ (one valley) and at Γ (one valley, 0.20 eV lower).", "If the real crystal has a gap, even HSE06 may leave it too narrow or closed, since the structure was relaxed without one, which can move the bonds that set it.", "The undoped values hang on the overlap, and the coefficient above all on the assumption that electrons and holes have the same relaxation time.", "The highest power factor is sought among the dopings of 10¹⁷ to 10²¹ per cm³ that give the coefficient the carriers' own sign, and leave the Fermi level within 0.5 eV of the overlap. At 300, 600 and 900 K it is still rising at one of those limits. At 300 and 600 K its coefficient is under 100 μV/K in size, so the carriers' own conduction of heat would leave a poor thermoelectric.", "The remaining notes are on the crystal's structure and ground state.", "The crystal lies 28 meV per atom above another structure of this formula, a measured one (COD 7221354) in space group Pnma.", "The ground state's bands, in r²SCAN, touch or overlap only slightly, and that functional can close a real gap."]}, "run_times": {"this_property": ["r²SCAN+SOC single point with band energies, 4 runs (5 atoms, 512 k-points): from 11 s (bands at 57 k-points) to 13 s (bands at 84 k-points) on 16 vCPUs (AMD EPYC), summing to 48 s.", "BoltzTraP2, band interpolation and Boltzmann transport (5 atoms, 5 bands, 182 irreducible k-points): 13 s on 4 vCPUs (AMD EPYC).", "BoltzTraP2, band interpolation and search for valleys (5 atoms, 5 bands, 182 irreducible k-points): 11 s on 4 vCPUs (AMD EPYC).", "Together these used 14 vCPU-minutes."]}}